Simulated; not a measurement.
{"step": "Ru(Cp)* → Ru(cyclo[CCHCHCHCH])* + H*", "covered_by": "N*, 4 in the cell, or 3.9 a nm²", "abbreviations": {"Cp": "cyclopentadienyl, C5H5"}, "face": "Ru(0001)", "about": "Part of a network of reactions for the thermal atomic layer deposition of Ru on itself. The slab was cut from the crystal at rev-vdW-DF2's lattice (a = 2.711, c = 4.276 Å), and is 6.4 Å thick, with its lowest 50% of atoms held. In rev-vdW-DF2's tests of this slab with Cl, CO and an adatom, a finer k-mesh than the energies' moved an energy of adsorption by up to 0.01 eV (0.5%), a wider cell (where the site was the same) by 0.01 eV (0.6%), and more held layers by 0.07 eV (3.3%), where the percentages are of those energies' mean size.", "method": "Plane-wave PAW DFT in our DFT code. rev-vdW-DF2 made the structures and vibrations, from starts that learned potentials proposed, and r²SCAN+rVV10, optB88-vdW and RPBE are single points on those structures. optB88-vdW is close kin to rev-vdW-DF2, so their agreement shows little. RPBE has no dispersion, so it binds large fragments too weakly, to the slab and to each other. A star marks what is adsorbed. Energies are electronic, with no zero-point energy unless they say so. PET-MAD ran with D3 dispersion. The slab is Ru64, with its lowest 32 atoms held, in a cell of 1.02 nm² by 25 Å, with a dipole correction. Its k-mesh is 2×2 shifted for structures and 3×3 shifted for energies, which are extrapolated from a Gaussian smearing of 0.2 eV. Each energy had a search for lower electronic states. rev-vdW-DF2's also tested for a magnet, and the other methods have spin only where it found one. In a bond or a structure the slab's atoms are marked (s) and the layer's (l), and z is from the slab's highest atom under the layer alone. Atoms count as bonded within 1.22 times the sum of their covalent radii plus 0.1 Å, and hollows of different stacking aren't told apart. Wavenumbers are with the slab held still, so by the reduced mass the stretch of a bond to one of its atoms is too low, by up to about half where that atom is much the lighter. The layer is held still too, so the stretch of a heavy atom's bond to one of its light atoms can be several times too low. The layer's copies are spectators, and whatever the equation names is added to them. Every structure has that same count, which stay whole on the slab but are arranged anew, and its energy is taken against the layer alone, as its own search arranged it, which needn't be the lowest way. What is added can squeeze the spectators into the rest of a small cell, which can cost more than on a wide face at this coverage. Only a metal atom that is added, bare or in a complex, may bond to spectators, and not if one of its ligands is their like. Any other bond to one counts as another species, and so as another step. Whether such a layer would form, or last at a process's temperature, isn't tested here. Each reactant and product is at its lowest found, in a cell of its own with the whole layer.", "the_layer_alone_in_rev-vdW-DF2": {"copies_by_their_bonds": {"N to 3 Ru": 4}}, "search": "The learned potential PET-MAD began 18 scans and 40 guesses with the bonds half made, tried tops in 112 further arrangements of the spectators, and refined the lowest. DFT tried 3 of its lowest paths, and a lower one may exist. Moves between sites, of the spectators too, are taken to be faster than the step.", "known_errors": ["Against 15 barriers of small molecules on Ru, Rh, Ir and NiAl, derived from measurements (three are those of functionals that match molecular beams, one of them RPBE), the mean absolute error was 0.41 eV (46% of the mean size) in rev-vdW-DF2, 0.50 (55%) in r²SCAN+rVV10, 0.35 (39%) in optB88-vdW and 0.16 (18%) in RPBE. On average rev-vdW-DF2 put the 7 from the gas 0.56 eV (77%) too low, the 5 splittings on the surface 0.29 eV (31%) too low and the 3 recombinations 0.28 eV (22%) too high. In rev-vdW-DF2, 29 differences between them of over 0.2 eV (0.87 on average) were 58% off, and 86% had the right sign. So rev-vdW-DF2 missed our pass mark (0.2 eV and 25%, with differences under 50% off and 85% right in sign). RPBE met it. Trends between faces are barely tested. No measured case had a halogen, a precursor or a large ligand, or was on Mo or a silicide.", "In all 26 whole reactions that were checked against tabulated enthalpies (of metal halides, carbonyls and RuO₄), all four methods put the way from the gaseous precursor to the film too far uphill, by a mean 1.6 to 1.9 eV a molecule (47% to 57% of the mean size). Their spread doesn't show this error, and how it's shared among the steps is unknown.", "That check is of clean faces. Among spectators only two values were checked, water's binding among O on Ru and CO's barrier to burning among O on Rh (with 0.44 of a layer, against the measured 0.5), and the mean absolute error was 0.18 eV (20% of the mean size) in rev-vdW-DF2, 0.33 (37%) in r²SCAN+rVV10, 0.18 (21%) in optB88-vdW and 0.27 (30%) in RPBE. These are too few for a pass.", "A lower arrangement may exist. A fragment that is no step's reactant has seldom had such a start.", "Of 161 random states and tops on covered faces, a search twice as long from another seed found one lower by over 0.1 eV for 29 (18%), by 1.12 eV at most, and only a higher one for 25. It found one for 1 of the 2 that had none.", "In 14 random cases with no spin in the narrower cells, VASP's r²SCAN+rVV10 gave the saddles' heights over their two ends within 0.008 eV of this program's on average (1.0% of their mean size), and 0.04 eV at worst."], "outcome": "The top is a saddle that was converged on DFT's forces, with a negative curvature along its mode. DFT relaxations from its two sides gave the structures before and after it. Those could stop at 0.05 eV/Å, so either may be a shelf and no true minimum.", "top_above_the_reactants_eV": {"covered": {"rev-vdW-DF2": 1.16, "r²SCAN+rVV10": 1.19, "optB88-vdW": 1.28, "RPBE": 1.48, "range": "0.32 eV, 25% of their mean size (0.12 eV without RPBE)"}, "clean": {"rev-vdW-DF2": 0.96, "r²SCAN+rVV10": 0.98, "optB88-vdW": 1.08, "RPBE": 1.27}}, "top_above_the_products_eV": {"covered": {"rev-vdW-DF2": 0.46, "r²SCAN+rVV10": 0.51, "optB88-vdW": 0.46, "RPBE": 0.44, "range": "0.07 eV, 15% of their mean size (0.05 eV without RPBE)"}, "clean": {"rev-vdW-DF2": 1.14, "r²SCAN+rVV10": 1.25, "optB88-vdW": 1.06, "RPBE": 0.7}}, "reaction_energy_eV": {"covered": {"rev-vdW-DF2": 0.7, "r²SCAN+rVV10": 0.68, "optB88-vdW": 0.82, "RPBE": 1.03, "range": "0.35 eV, 43% of their mean size (0.14 eV without RPBE)", "signs": "agree"}, "clean": {"rev-vdW-DF2": -0.18, "r²SCAN+rVV10": -0.27, "optB88-vdW": 0.02, "RPBE": 0.57}}, "rise_of_the_top_from_the_clean_face_eV": {"rev-vdW-DF2": 0.19, "r²SCAN+rVV10": 0.27, "optB88-vdW": 0.19, "RPBE": 0.21, "range": "0.08 eV, 37% of their mean size (0.08 eV without RPBE)", "signs": "agree"}, "rates": {"about": "By transition-state theory, at kT/h over the highest in free energy of the top and the two sides, with no tunnelling, diffusion or count of equivalent paths. Where two fragments meet, a constant is per site, and is to be multiplied by both coverages. The adsorbate's atoms vibrate harmonically on a rigid slab, with imaginary modes and those under 50 cm⁻¹ raised to that, which understates the entropy of what is loosely bound. They leave out the layer's own vibrations and the entropy of its arrangements.", "°C": [200, 300, 400], "forward": {"rev-vdW-DF2_zero_point_change_to_the_top_eV": -0.18, "rev-vdW-DF2_prefactor_over_the_top_at_300_°C_per_s": "1.2e+12", "log10_rate_constant_per_s": {"rev-vdW-DF2": [1.5, 3.4, 4.8], "r²SCAN+rVV10": [1.3, 3.2, 4.6], "optB88-vdW": [0.3, 2.4, 3.9], "RPBE": [-1.8, 0.7, 2.4], "range": [3.3, 2.7, 2.4], "range_without_RPBE": [1.2, 1.0, 0.9]}}, "backward": {"rev-vdW-DF2_zero_point_change_to_the_top_eV": -0.03, "rev-vdW-DF2_prefactor_over_the_top_at_300_°C_per_s": "1.1e+13", "log10_rate_constant_per_s": {"rev-vdW-DF2": [8.4, 9.3, 9.9], "r²SCAN+rVV10": [7.9, 8.9, 9.5], "optB88-vdW": [8.4, 9.3, 9.9], "RPBE": [8.6, 9.4, 10.0], "range": [0.7, 0.5, 0.5], "range_without_RPBE": [0.5, 0.4, 0.4]}}}, "in_rev-vdW-DF2": {"apart": {"Ru(Cp)*": "Ru to 3 Ru; Ru to a spectator's N", "Ru(cyclo[CCHCHCHCH])*": "Ru to 3 Ru; C to 1 Ru; Ru to a spectator's N", "H*": "H to 3 Ru"}, "along_the_path": {"before": {"eV_against_the_top_on_the_structures_mesh": -0.99, "parting_C4–H5_Å": 1.09, "bonded": "Ru to 3 Ru; Ru to a spectator's N"}, "top": {"eV_against_the_top_on_the_structures_mesh": 0.0, "parting_C4–H5_Å": 1.51, "bonded": "Ru to 3 Ru; C to 1 Ru; H to 1 Ru; Ru to a spectator's N"}, "after": {"eV_against_the_top_on_the_structures_mesh": -0.46, "parting_C4–H5_Å": 2.47, "bonded": "Ru to 3 Ru; C to 1 Ru; H to 3 Ru; Ru to a spectator's N"}}, "at_the_top": {"bonds_to_the_slab_Å": {"Ru1–Ru(s)": [2.63, 2.65, 2.9], "C4–Ru(s)": [2.14], "H5–Ru(s)": [1.69]}, "own_bonds_Å": {"Ru1–C2": 2.28, "Ru1–C4": 2.17, "C2–C4": 1.46, "Ru1–C6": 2.16, "C4–C6": 1.46, "Ru1–C8": 2.22, "C6–C8": 1.43, "Ru1–C10": 2.27, "C2–C10": 1.42, "C8–C10": 1.43}, "bader_charge_e": 0.28, "bader_charges_e": {"Ru1": 0.6, "C2": -0.1, "C4": -0.23, "C6": -0.09, "C8": -0.1, "C10": -0.1}, "work_function_eV": {"the_layer_alone": 5.59, "with_it": 4.47}, "wavenumbers_cm-1": "866i 69 108 131 169 187 229 329 352 384 398 545 591 773 784 799 806 851 868 978 1019 1039 1088 1153 1260 1316 1372 1375 1727 3077 3118 3137 3149", "to_the_nearest_spectators_Å": ["Ru1–N(l) 1.90", "H7–N(l) 3.17", "H5–N(l) 3.37"], "structure_Å": "Ru1 0.00 0.00 2.15; C2 -1.41 1.66 2.81; H3 -2.43 1.83 2.46; C4 -0.20 2.16 2.17; H5 -0.22 3.55 1.59; C6 0.91 1.74 3.04; H7 1.95 2.00 2.88; C8 0.38 0.97 4.11; H9 0.96 0.50 4.90; C10 -1.05 0.90 3.96; H11 -1.74 0.37 4.60; Ru(s) -0.10 -1.95 0.00; Ru(s) -1.35 0.42 -0.09; Ru(s) 1.35 0.43 -0.07; Ru(s) -0.03 2.75 0.12; N(l) 1.23 -1.13 1.25; N(l) 4.03 3.49 1.02; N(l) -2.72 5.76 1.07"}}, "notes": ["Ru(cyclo[CCHCHCHCH])* is bound differently on the clean face (Ru to 3 Ru; C to 1 Ru (×5)), so the two faces' values are of unlike states."], "doubts": ["Some of these results are doubtful; see the notes after them."], "notes_on_the_results": {"doubts": ["Ru(cyclo[CCHCHCHCH])* on the clean face has a ring that lies on the slab, and holds its Ru by only one carbon, so it's well on the way to splitting."]}, "run_times": ["a search for a fragment's layers with the learned potential PET-MAD (84 atoms): 798 s on 16 vCPUs (AMD EPYC).", "anneals by molecular dynamics, and relaxations with a learned potential, and not DFT (68 atoms): 113 s on one shared H100.", "relaxations with a learned potential, and not DFT (68 atoms): 1 s on one shared H100.", "rev-vdW-DF2 relaxation of a slab in our DFT code, 5 runs (68 atoms): 31 to 75 s each on 16 vCPUs (AMD EPYC, Intel Xeon).", "rev-vdW-DF2 single point on a slab in our DFT code, with a search for lower electronic states, 4 runs (68 to 79 atoms): 24 to 606 s each on 16 vCPUs (AMD EPYC, Intel Xeon).", "a search for a fragment's poses with the learned potential PET-MAD (75 atoms): 239 s on 16 vCPUs (AMD EPYC).", "a search for a step's saddles with the learned potential PET-MAD, 2 runs (75 to 79 atoms): 305 to 1,247 s each on 16 vCPUs (AMD EPYC, Intel Xeon).", "a search for a fragment's poses among spectators with the learned potential PET-MAD (79 atoms): 238 s on 16 vCPUs (AMD EPYC).", "rev-vdW-DF2 search for a saddle and its ends in our DFT code, with the learned potential PET-MAD choosing the steps (79 atoms): 801 s on 16 vCPUs (AMD EPYC).", "r²SCAN+rVV10 single point on a slab in our DFT code, with a search for lower electronic states, 2 runs (68 to 79 atoms): 135 to 151 s each on 16 vCPUs (AMD EPYC).", "optB88-vdW single point on a slab in our DFT code, with a search for lower electronic states, 2 runs (68 to 79 atoms): 59 to 167 s each on 16 vCPUs (AMD EPYC, Intel Xeon).", "RPBE single point on a slab in our DFT code, with a search for lower electronic states, 2 runs (68 to 79 atoms): 46 to 49 s each on 16 vCPUs (AMD EPYC).", "rev-vdW-DF2 force constants of an adsorbate by finite differences in our DFT code, 2 runs (79 atoms): 907 to 1,449 s each on 16 vCPUs (Intel Xeon)."]}